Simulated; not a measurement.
{"formula": "BaPb2MnSe4", "space_group": "Cmcm", "property": "Bader charges", "method": {"name": "r²SCAN+rVV10, with Bader's analysis of the density", "program": "our DFT code", "known_error": "In our tests on over 100 crystals, our DFT code's and VASP's mean charges of an element differed by 0.01 e in the median, and by about 0.3 e at most, in perchlorates, where our DFT code's match a calculation with all the electrons."}, "notes": ["Sites are numbered by element in the order of the structure's list, and are given only where an element's atoms differ by 0.05 e or more.", "A Bader charge is not an oxidation state: in a salt it's usually smaller, and in an alloy it also counts how the atoms share the space.", "Our own script averages the atoms' charges, and gives any maximum of the density on a bond between two like atoms of a non-metal or metalloid to those atoms.", "The values leave out spin–orbit coupling.", "The remaining notes are on the crystal's structure and ground state.", "Without spin–orbit coupling, the gap in r²SCAN+rVV10 of a compound of Pb, Bi or Po can be far wider than the real one, as it is in PbTe and Bi₂Te₃.", "With spin–orbit coupling a gap in r²SCAN+rVV10 is usually too narrow, so it needn't be nearer the real one than the gap without.", "r²SCAN+rVV10 can choose the wrong magnetic order, or give one to a crystal that really has none."], "caution": "The crystal's structure or ground state is in some doubt; see the notes after the results.", "structure": {"cell": {"a": 4.312, "b": 14.473, "c": 15.049}, "sites": [["Ba", "4c", 0, 0.111, 0.25], ["Pb", "8f", 0, 0.3683, 0.0499], ["Mn", "4c", 0, 0.8413, 0.25], ["Se", "4a", 0, 0, 0], ["Se", "4c", 0, 0.4362, 0.25], ["Se", "8f", 0, 0.2726, 0.6252]], "relaxed_in": "r²SCAN+rVV10", "starting_structure": "a calculated one from the Alexandria database"}, "values": {"mean_charges_e": {"Ba": 1.47, "Pb": 0.97, "Mn": 1.06, "Se": -1.12}, "charges_of_unlike_sites_e": {"Se1": -1.02, "Se2": -1.19, "Se3": -1.13}, "mean_basin_volumes_Å3": {"Ba": 28.5, "Pb": 25.5, "Mn": 14.5, "Se": 35.2}}, "ground_state": {"method": "r²SCAN+rVV10", "program": "our DFT code", "energy_above_hull_meV_per_atom": 49, "magnetic_order": "antiferromagnetic"}, "notes_on_the_results": {"notes": ["The remaining notes are on the crystal's structure and ground state.", "The ground state's band edges weren't searched for again with spin–orbit coupling, so its gap with that may be too wide."]}, "run_times": {"this_property": ["Our DFT code, r²SCAN+rVV10 single point with Bader charges (32 atoms, 48 k-points, spin-polarised): 2.9 min on 16 vCPUs (Intel Xeon)."]}}